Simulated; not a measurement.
{"formula": "Fe3P", "space_group": "I-4", "property": "the elastic constants, and the bulk, shear and Young's moduli", "method": {"name": "small strains, starting from the crystal as relaxed in PBE+D3", "program": "our DFT code", "run_in": "PBE+D3", "as_run": ["Our DFT code strained the relaxed crystal, in PBE+D3."], "in_general": "The cell is strained slightly along each independent direction, its atoms are relaxed, and the elastic constants are read from the stresses, in the ground state's own method and magnetic order. The moduli are Hill's means for a dense polycrystal at 0 K. They say how a perfect crystal gives at first, and nothing of when it yields or breaks. Our DFT code, VASP or ABINIT gives the forces and stresses, and our own scripts fit the constants to them. Outside our DFT code they also relax the atoms, and they correct VASP's stress for its cutoff."}, "notes": ["Our DFT code strained the relaxed crystal, in PBE+D3."], "values": {"bulk_modulus_in_GPa": 208, "shear_modulus_in_GPa": 87, "Young's_modulus_in_GPa": 230}, "structure": {"cell": {"a": 8.937, "c": 4.328}, "sites": [["Fe", "8g", 0.0305, 0.1379, 0.2387], ["Fe", "8g", 0.0783, 0.606, 0.0171], ["Fe", "8g", 0.1716, 0.7203, 0.4927], ["P", "8g", 0.044, 0.2094, 0.7426]], "relaxed_in": "PBE+D3", "starting_structure": "a calculated one from the Materials Project"}, "notes_on_the_results": {"notes": ["Elastic constants in GPa (atoms relaxed under strains of about 2%, x along a and y in the plane of a and b): C₁₁ = 287, C₁₂ = 180, C₁₃ = 149, C₃₃ = 344, C₄₄ = 100, C₆₆ = 108, C₁₆ = 14.5.", "A polycrystal, by Hill's mean: bulk modulus 208 GPa, shear modulus 87.4 GPa, Young's modulus 230 GPa, Poisson's ratio 0.32."]}, "run_times": {"this_calculation": ["Our DFT code, PBE+D3 relaxation in a fixed cell for the elastic constants, 5 runs (16 atoms, 11×11×11 k-mesh, spin-polarised): from 3.4 min (4 steps) to 59 min (6 steps) on 16 vCPUs, summing to 2.9 h."]}}